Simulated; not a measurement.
{"formula": "FeCoPt6", "space_group": "P4/mmm", "property": "Bader charges", "method": {"name": "r²SCAN, with Bader's analysis of the density", "program": "our DFT code", "known_error": "In our tests on over 100 crystals, our DFT code's and VASP's mean charges of an element differed by 0.01 e in the median, and by about 0.3 e at most, in perchlorates, where our DFT code's match a calculation with all the electrons."}, "notes": ["A Bader charge is not an oxidation state: in a salt it's usually smaller, and in an alloy it also counts how the atoms share the space.", "Our own script averages the atoms' charges, and gives any maximum of the density on a bond between two like atoms of a non-metal or metalloid to those atoms.", "Electrons between the atoms, as in an electride, count as an atom's unless the density has a maximum there.", "The values leave out spin–orbit coupling.", "The remaining notes are on the crystal's structure and ground state.", "r²SCAN puts the magnetic metals Cr, Fe and Co too low in energy beside many of their compounds, so one that has been made can seem unstable, most of all where that element is among its competing phases.", "r²SCAN can give a metal moments that are too large, or that the real one lacks, and can choose the wrong order."], "caution": "The crystal's structure or ground state is in some doubt; see the notes after the results.", "values": {"mean_charges_e": {"Fe": 1.05, "Co": 0.78, "Pt": -0.3}, "mean_basin_volumes_Å3": {"Fe": 9.4, "Co": 9.8, "Pt": 16.2}}, "structure": {"cell": {"a": 3.872, "c": 7.765}, "sites": [["Fe", "1a", 0, 0, 0], ["Co", "1b", 0, 0, 0.5], ["Pt", "1c", 0.5, 0.5, 0], ["Pt", "1d", 0.5, 0.5, 0.5], ["Pt", "4i", 0, 0.5, 0.2497]], "relaxed_in": "r²SCAN", "starting_structure": "a calculated one from the Alexandria database"}, "ground_state": {"method": "r²SCAN", "program": "our DFT code", "energy_above_hull_meV_per_atom": 2, "magnetic_order": "antiferromagnetic"}, "notes_on_the_results": {"notes": ["The remaining notes are on the crystal's structure and ground state.", "In its magnetic order, a distortion strains the crystal by up to 0.2% and shifts atoms by up to 0.02 Å, which is averaged out in the structure that is given."]}, "run_times": {"this_property": ["Our DFT code, r²SCAN single point with Bader charges (16 atoms, 400 k-points, spin-polarised): 54 s on 16 vCPUs (AMD EPYC)."]}}